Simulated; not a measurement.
{"formula": "Sc3Zr2Ag", "space_group": "P4/mmm", "property": "orbital make-up of the electronic states", "method": {"name": "r²SCAN, with Löwdin's projections of the states", "program": "our DFT code", "known_error": "In our tests on 61 crystals, our DFT code and VASP agreed within 0.05 eV on a centre and 1 point on a share nine times in ten, but another choice of orbitals often changes a share by 10 to 60% of itself, and typically moves a centre by 0.1 eV, or by 0.3 for an early metal's d and 0.7 for a metal's p."}, "notes": ["Our DFT code projects the states on free atoms' orbitals, made orthogonal by Löwdin's method, and our own script averages over energy, so counts and shares are approximate.", "A shell's centre is the mean energy of the middle 80% of its filled states, over all its element's atoms, and its marks are the means around their 10% and 90% points. Its count includes its share of the bonds, so a formally empty shell has one too.", "Energies are from the Fermi level, and states are counted down to −12 eV, or −17 for Sc 3d and Zr 4d. A shell may have gaps between its marks, so its centre is a mean and needn't be a level. Weight in a distant band can pull a mark far out, and the centre too.", "Densities of states are of both spins, and are converged to about 5%, except beside narrow peaks and in dips. Those at the Fermi level are averaged over about 0.1 eV, so beside a steep edge they take in its tail.", "The rest of the states lies in shells that aren't named, such as most elements' outer s, or in no orbital, as between the atoms. Most metals' empty p shells aren't projected on, so their neighbours' counts and shares take in part of that weight.", "The d shell of Sc is wide enough to take in part of the neighbours' states, so its weight in the filled states and at the Fermi level can be too high."], "values": {"filled_shells": {"Sc 3d": {"electrons_per_atom": 1.8, "centre_eV": -1.07, "lower_mark_eV": -3.1, "upper_mark_eV": -0.2}, "Zr 4d": {"electrons_per_atom": 3.3, "centre_eV": -1.05, "lower_mark_eV": -2.2, "upper_mark_eV": -0.2}, "Ag 4d": {"electrons_per_atom": 9.8, "centre_eV": -5.2, "lower_mark_eV": -5.6, "upper_mark_eV": -4.6}}, "states_at_the_fermi_level_per_eV_per_atom": 1.1, "mean_states_per_eV_per_atom_in_ranges_from_the_fermi_level": {"−1.5 to 0 eV": 1.12, "−0.3 to 0 eV": 1.26, "0 to 0.3 eV": 1.09, "0 to 1.5 eV": 1.17}, "shares_at_the_fermi_level_percent": {"Sc 3d": 43, "Zr 4d": 34, "Ag 4d": 1, "the rest": 22}, "states_at_the_fermi_level_per_eV_per_atom_of_its_element": {"Sc 3d": 0.95, "Zr 4d": 1.12, "Ag 4d": 0.036}}, "structure": {"cell": {"a": 3.238, "c": 12.881}, "sites": [["Sc", "1a", 0, 0, 0], ["Sc", "2g", 0, 0, 0.3512], ["Zr", "2h", 0.5, 0.5, 0.179], ["Ag", "1d", 0.5, 0.5, 0.5]], "relaxed_in": "r²SCAN", "starting_structure": "a calculated one from the Alexandria database"}, "ground_state": {"method": "r²SCAN", "program": "our DFT code", "energy_above_hull_meV_per_atom": 44, "magnetic_order": "none"}, "notes_on_the_results": {"notes": ["Within 1.5 eV of the Fermi level the density of states, per eV and atom and averaged over about 0.1 eV, is highest (1.41) at −0.25 eV. Within 1.5 eV of the Fermi level it is lowest (0.70) at the lower end of that range."]}, "run_times": {"this_property": ["Our DFT code, r²SCAN single point with density of states (6 atoms, 363 k-points, 2,000-point k-mesh for the density of states): 28 s on 4 vCPUs (AMD EPYC)."]}}